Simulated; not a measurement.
{"formula": "AgCuHgSnSe4", "space_group": "I-4", "property": "dielectric response", "method": {"name": "r²SCAN perturbation theory for the field, and r²SCAN+rVV10 finite displacements for the vibrations, at 0 K", "program": "dft", "known_error": "In our tests against measurements, in r²SCAN, electronic permittivities were typically 5% off (81 crystals)."}, "notes": ["HSE06, or a U, can also open a gap in a crystal that is really a metal, and an insulator's response then doesn't apply to it.", "The remaining notes are on the crystal's structure and ground state.", "The ground state's two gaps alone don't show whether spin–orbit coupling has inverted the bands.", "r²SCAN+rVV10 puts Cu's and Ag's filled d levels too high, so such a compound's gap is typically 0.6 to 1.1 eV too narrow, and can close."], "values": {"static_permittivity": null, "electronic_permittivity": null, "ionic_permittivity": null, "refractive_index": null, "principal_refractive_indices": null, "birefringence": null, "reflectance_below_the_gap": null, "electronic_polarisability_Å3_per_formula_unit": null, "static_permittivity_tensor": null, "electronic_permittivity_tensor": null, "born_charges_e": null, "infrared_active_frequencies_cm-1": null, "permittivity_that_each_adds": null, "other_optical_frequencies_cm-1": null, "highest_polar_longitudinal_frequency_cm-1": null}, "structure": {"cell": {"a": 5.82, "c": 12.243}, "sites": [["Ag", "2a", 0, 0, 0], ["Cu", "2c", 0, 0.5, 0.25], ["Hg", "2b", 0, 0, 0.5], ["Sn", "2d", 0, 0.5, 0.75], ["Se", "8g", 0.2334, 0.2587, 0.1349]], "relaxed_in": "r²SCAN+rVV10", "starting_structure": "a calculated one from the Open Quantum Materials Database"}, "ground_state": {"method": "r²SCAN+rVV10", "program": "dft", "energy_above_hull_meV_per_atom": 23, "magnetic_order": "none"}, "notes_on_the_results": {"notes": ["No permittivity is given. In r²SCAN+rVV10 the crystal has no gap, so it screens a steady field completely.", "The crystal has no gap in r²SCAN+rVV10, and a separate run found one of 0.27 eV in HSE06. Band gap in HSE06, with spin–orbit coupling: 0.18 eV, against 0.27 eV without it."]}}